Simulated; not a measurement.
{"formula": "Ba2CoPdO6", "space_group": "C2/m", "property": "orbital make-up of the electronic states", "method": {"name": "r²SCAN+U (U = 2.3 eV on Co), with Löwdin's projections of the states", "program": "our DFT code", "known_error": "In our tests on eleven compounds of Cr to Ni, VASP's U, which acts on other orbitals than our DFT code's, gave the d states 1 to 9 points more of the valence edge, in one made the lowest empty state another band's, and moved the d states' centre up by up to 0.4 eV and the anion's p down by up to 0.6 in the five where those were compared, while another choice of orbitals often changes a share by 10 to 60% of itself."}, "notes": ["Our DFT code projects the states on free atoms' orbitals, made orthogonal by Löwdin's method, and our own script averages over energy, so counts and shares are approximate.", "A shell's centre is the mean energy of the middle 80% of its filled states, over all its element's atoms, and its marks are the means around their 10% and 90% points. Its count includes its share of the bonds, so a formally empty shell has one too.", "What a shell has below the lowest energy that is counted, as in the 2s bands of N, O and F, is left out, so its count can be short.", "Energies are from the Fermi level, and states are counted down to −12 eV, or −17 for Ba 5p. A shell may have gaps between its marks, so its centre is a mean and needn't be a level. Weight in a distant band can pull a mark far out, and the centre too.", "The U lowers the filled states of the shell that it acts on and raises the empty ones, so these figures depend on its size.", "Densities of states are of both spins, and are converged to about 5%, except beside narrow peaks and in dips. Those at the Fermi level are averaged over about 0.1 eV, so beside a steep edge they take in its tail.", "The rest of the states lies in shells that aren't named, such as most elements' outer s, or in no orbital, as between the atoms. Most metals' empty p shells aren't projected on, so their neighbours' counts and shares take in part of that weight.", "The empty d shell of Ba is projected on for the shares, and not for the counts.", "The d shell of Ba is wide enough to take in part of the neighbours' states, so its weight at the Fermi level can be too high.", "These states are calculated without spin–orbit coupling, which would split Ba 5p.", "The remaining notes are on the crystal's structure and ground state.", "r²SCAN+U can choose the wrong magnetic order, or give one to a crystal that really has none.", "With a U, an order of the d orbitals can distort a crystal far more than it really does."], "caution": "The crystal's structure or ground state is in some doubt; see the notes after the results.", "values": {"filled_shells": {"Ba 5p": {"electrons_per_atom": 5.9, "centre_eV": -10.81, "lower_mark_eV": -11.1, "upper_mark_eV": -9.7}, "Co 3d": {"electrons_per_atom": 6.9, "centre_eV": -4.3, "lower_mark_eV": -6.6, "upper_mark_eV": -1.2}, "Pd 4d": {"electrons_per_atom": 7.8, "centre_eV": -4.18, "lower_mark_eV": -6.1, "upper_mark_eV": -0.6}, "O 2p": {"electrons_per_atom": 5.1, "centre_eV": -2.52, "lower_mark_eV": -5.6, "upper_mark_eV": -0.6}}, "states_at_the_fermi_level_per_eV_per_atom": 0.42, "mean_states_per_eV_per_atom_in_ranges_from_the_fermi_level": {"−1.5 to 0 eV": 0.94, "−0.3 to 0 eV": 0.59, "0 to 0.3 eV": 0.16, "0 to 1.5 eV": 0.13}, "shares_at_the_fermi_level_percent": {"O 2p": 69, "Pd 4d": 21, "Co 3d": 3, "Ba 5d": 3, "the rest": 3}, "states_at_the_fermi_level_per_eV_per_atom_of_its_element": {"Ba 5d": 0.067, "Co 3d": 0.14, "Pd 4d": 0.9, "O 2p": 0.49}}, "structure": {"cell": {"a": 9.797, "b": 5.773, "c": 10.165, "beta": 110.43}, "sites": [["Ba", "4i", 0.1218, 0, 0.3747], ["Ba", "4i", 0.2924, 0, 0.8715], ["Co", "2a", 0, 0, 0], ["Co", "2d", 0, 0.5, 0.5], ["Pd", "4i", 0.408, 0, 0.233], ["O", "4i", 0.1971, 0, 0.1127], ["O", "4i", 0.3943, 0, 0.6193], ["O", "8j", 0.0415, 0.2505, 0.8759], ["O", "8j", 0.1199, 0.2783, 0.6264]], "relaxed_in": "r²SCAN+U (U = 2.3 eV on Co)", "starting_structure": "a calculated one from the Alexandria database"}, "ground_state": {"method": "r²SCAN+U", "program": "our DFT code", "energy_above_hull_meV_per_atom": 50, "magnetic_order": "ferrimagnetic", "kind_of_order_is_decided_in_this_method": false}, "notes_on_the_results": {"notes": ["Within 1.5 eV of the Fermi level the density of states, per eV and atom and averaged over about 0.1 eV, is highest (1.32) at −1.10 eV. It stays above half of that from −1.98 to −0.38 eV, which reaches beyond those 1.5 eV. Unaveraged, it is under 0.002, as in a gap or a very light band, from about +0.17 to +0.97 eV.", "The remaining notes are on the crystal's structure and ground state.", "The crystal's relaxation began in space group R-3m with 20 atoms in the primitive cell, and didn't keep that symmetry.", "The magnetic order is undecided, since the lowest states are too close to rank with confidence.", "The electrons with a U may settle in several states, and this is the lowest that a search found in this cell.", "The crystal comes out as a metal with its U, which suits insulators: a U favours moments, and an order of charges or orbitals that would open a gap can be missed."]}, "run_times": {"this_property": ["Our DFT code, r²SCAN+U single point with density of states, 2 runs (20 atoms, 8×8×8 k-mesh, 14×14×14 k-mesh for the density of states, spin-polarised): 6.0 to 6.2 min each on 16 vCPUs (AMD EPYC).", "Of these, the runs added for the analysis of the shells (methods run: r²SCAN+U) used 99 vCPU-minutes.", "Of these, the runs added for the analysis of the Fermi level (methods run: r²SCAN+U) used 96 vCPU-minutes.", "A calculation may also rest on runs that weren't added for it."]}}